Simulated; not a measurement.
{"formula": "Rb2PdI2Br4", "space_group": "I4/mmm", "property": "Seebeck coefficient against doping and temperature", "of": {"carriers": "electrons"}, "method": {"name": "Boltzmann equation at a constant relaxation time, on r²SCAN's bands with spin–orbit coupling and without rVV10", "program": "The DFT code and BoltzTraP2 26.3.1", "known_error": "In our tests on 18 doped crystals with gaps under 1 eV in r²SCAN, it missed 76 measured coefficients by 24 μV/K in the median, and nine in ten by under 100."}, "notes": ["The undoped values hang on the gap, and the coefficient above all on the assumption that electrons and holes have the same relaxation time. At 300 K they hold only for a perfect crystal, since a real one's defects can outnumber so few carriers.", "Each mass is that of one parabolic band with as many electrons and the same conductivity or Seebeck coefficient. Those are of the electrons alone, and count the undoped crystal's own among them.", "While one sign of carrier conducts, the coefficient depends on how the relaxation time changes with energy, and not on its length. The second set of values has scattering in proportion to the density of states, which in doped crystals missed measurements by more, nearly always falling short, and sometimes had the wrong sign.", "Doping only moves the Fermi level in the static crystal's bands, which is crude at 10²¹ per cm³. Phonon drag and polarons are left out, and whether the crystal can be so doped or so heated isn't calculated.", "The remaining notes are on the crystal's structure and ground state.", "With spin–orbit coupling a gap in r²SCAN+rVV10 is usually too narrow, so it needn't be nearer the real one than the gap without."], "caution": "Some of these results are doubtful; see the notes after them.", "structure": {"cell": {"a": 8.266, "c": 8.796}, "sites": [["Rb", "4d", 0, 0.5, 0.25], ["Pd", "2a", 0, 0, 0], ["I", "4e", 0, 0, 0.3364], ["Br", "8h", 0.2101, 0.2101, 0]], "relaxed_in": "r²SCAN+rVV10", "starting_structure": "a measured one from the Crystallography Open Database"}, "values": {"net_doping_per_cm3": [1e+18, 1e+19, 1e+20, 1e+21], "seebeck_coefficient_microvolt_per_K": {"300 K": [-392, -206, -81, -22], "600 K": [-314, -300, -155, -40], "900 K": [-249, -261, -202, -53]}, "seebeck_coefficient_with_scattering_by_density_of_states_microvolt_per_K": {"300 K": [-332, -147, -26, -23], "600 K": [-299, -224, -73, -42], "900 K": [-228, -216, -120, -48]}, "seebeck_coefficient_by_axis_microvolt_per_K": {"a": {"300 K": [-375, -191, -60, 21], "600 K": [32, -206, -112, 22], "900 K": [104, 35, -125, -10]}, "c": {"300 K": [-393, -207, -83, -22], "600 K": [-358, -307, -158, -41], "900 K": [-290, -289, -206, -54]}}, "conductivity_over_relaxation_time_1e18_per_ohm_m_s": {"300 K": [0.17, 1.6, 14, 96], "600 K": [0.58, 1.6, 13, 93], "900 K": [2.6, 3.2, 12, 88]}, "conductivity_over_relaxation_time_by_axis_1e18_per_ohm_m_s": {"a": {"300 K": [0.021, 0.2, 1.4, 2.7], "600 K": [0.097, 0.17, 1.1, 2.5], "900 K": [0.41, 0.41, 0.93, 2.5]}, "c": {"300 K": [0.46, 4.5, 40, 280], "600 K": [1.5, 4.4, 37, 270], "900 K": [7.0, 8.7, 36, 260]}}, "undoped_seebeck_coefficient_microvolt_per_K": {"300 K": -466, "600 K": -299, "900 K": -247}, "undoped_seebeck_coefficient_with_scattering_by_density_of_states_microvolt_per_K": {"300 K": -539, "600 K": -306, "900 K": -230}, "undoped_seebeck_coefficient_by_axis_microvolt_per_K": {"a": {"300 K": 69, "600 K": 92, "900 K": 111}, "c": {"300 K": -558, "600 K": -355, "900 K": -290}}, "undoped_conductivity_over_relaxation_time_1e18_per_ohm_m_s": {"300 K": 0.0096, "600 K": 0.51, "900 K": 2.6}, "undoped_conductivity_over_relaxation_time_by_axis_1e18_per_ohm_m_s": {"a": {"300 K": 0.0021, "600 K": 0.096, "900 K": 0.41}, "c": {"300 K": 0.025, "600 K": 1.3, "900 K": 6.8}}, "undoped_carriers_of_each_sign_per_cm3": {"300 K": 5e+16, "600 K": 3e+18, "900 K": 1.7e+19}, "fermi_level_above_the_conduction_band_bottom_eV": {"300 K": [-0.05, 0.02, 0.15, 0.43], "600 K": [-0.1, -0.04, 0.12, 0.43], "900 K": [-0.08, -0.06, 0.08, 0.42]}, "conductivity_mass_in_electron_masses": {"300 K": [0.17, 0.17, 0.2, 0.29], "600 K": [0.19, 0.19, 0.21, 0.3], "900 K": [0.22, 0.22, 0.23, 0.32]}, "seebeck_mass_in_electron_masses": {"300 K": [0.46, 0.47, 0.61, 0.72], "600 K": [0.57, 0.58, 0.69, 0.66], "900 K": [0.67, 0.68, 0.73, 0.6]}, "highest_power_factor_over_relaxation_time_1e10_W_per_m_K2_s": {"300 K": 13, "600 K": 37, "900 K": 59}, "doping_at_that_power_factor_per_cm3": {"300 K": 4e+20, "600 K": 3e+20, "900 K": 3e+20}, "seebeck_coefficient_at_that_power_factor_microvolt_per_K": {"300 K": -55, "600 K": -105, "900 K": -140}, "with_a_coefficient_of_at_least_100_microvolt_per_K": {"highest_power_factor_over_relaxation_time_1e10_W_per_m_K2_s": {"300 K": 8.8}, "doping_at_that_power_factor_per_cm3": {"300 K": 6e+19}, "seebeck_coefficient_at_that_power_factor_microvolt_per_K": {"300 K": -100}}, "gap_of_these_bands_eV": 0.29}, "ground_state": {"method": "r²SCAN+rVV10", "program": "dft", "energy_above_hull_meV_per_atom": 7, "magnetic_order": "none"}, "notes_on_the_results": {"notes": ["The undoped crystal's own electrons and holes change the coefficient by 10 μV/K or more up to 10¹⁹ per cm³ at 600 K and up to 10¹⁹ at 900 K, and the second set's often at heavier doping and lower temperature too. Those values hang on the gap, and on giving electrons and holes the same relaxation time. r²SCAN usually makes a gap too narrow. HSE06 gives these bands a gap of 0.85 eV.", "The bands have a gap of 0.29 eV, against a gap of 0.50 eV without spin–orbit coupling.", "Within 0.3 eV of their bottom, the conduction bands have minima at the zone-boundary point k = (0, 0, 1) (one valley). Here k is in the reciprocal axes of the conventional cell. Valleys with a barrier of under 15 meV between them count as one. Where two bands cross, the interpolation can make the crossing look like a valley.", "The sums count the calculated bands' states within 1.2 eV of the band edges, with BoltzTraP2's limit on the Fermi function's argument (fd._FD_XMAX) set to 60. For the second set, our script finds the mean squared velocity at each energy in bins of 0.005 meV, on up to eight randomly shifted k-meshes.", "BoltzTraP2 interpolated the bands from 192 k-points that symmetry leaves distinct, and misses further points near the edges by about 1 meV. As a check, the sums were repeated with those further points in the interpolation, and on a coarser mesh of the interpolated bands, each time with other random shifts. That changes the given tables of Seebeck coefficients and conductivities by 5% or less, with a coefficient's size taken as at least 86 μV/K and at most 500.", "The values without an axis are for grains of all orientations side by side. It can conduct under 5% as well in the plane of a and b as it does at best, so the coefficient there is of little use, and a few carriers of the other sign can set it.", "The highest power factor is sought among the dopings of 10¹⁷ to 10²¹ per cm³ that give the coefficient the carriers' own sign, and leave the Fermi level within 0.5 eV of the gap. At 300 K its coefficient is under 100 μV/K in size, so the carriers' own conduction of heat would leave a poor thermoelectric.", "The remaining notes are on the crystal's structure and ground state.", "Its volume ends 6% smaller than in the measured structure from which it began, which is beyond the usual error.", "In r²SCAN+rVV10, a gap as narrow as this crystal's is often half the real one, or less."]}, "run_times": {"this_property": ["r²SCAN single point, 2 runs (9 atoms): 8 s (32 k-points) and 11 s (5×5×5 k-mesh) on 4 vCPUs (AMD EPYC).", "r²SCAN single point with band energies, 2 runs (9 atoms, 72 k-points): 10 s (bands at 10 k-points) and 24 s (bands at 57 k-points) on 4 vCPUs (AMD EPYC).", "r²SCAN+SOC single point with band energies, 4 runs (9 atoms, 4×4×4 k-mesh): from 11 s (bands at 18 k-points) to 24 s (bands at 87 k-points) on 16 vCPUs (AMD EPYC), summing to 72 s.", "BoltzTraP2, band interpolation and Boltzmann transport, 3 runs (9 atoms, 7 bands): from 17 s to 33 s (both of those: 192 irreducible k-points) on 4 vCPUs (Intel Xeon), summing to 74 s.", "BoltzTraP2, band interpolation and search for valleys (9 atoms, 7 bands, 192 irreducible k-points): 5 s on 4 vCPUs (AMD EPYC).", "Together these used 28 vCPU-minutes."]}}